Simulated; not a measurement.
{"formula": "CsMo3Se3", "space_group": "P6_3/m", "property": "band gap", "method": {"name": "HSE06, without phonons or spin–orbit coupling", "program": "dft", "known_error": "In our tests HSE06 closed several narrow gaps, of up to 0.3 eV, and an optical one of 0.75 eV. A zero can also be false where the real crystal has a lower symmetry."}, "notes": ["The calculation keeps the crystal's symmetry, so it could miss a gap that needs orbitals or charges to order, or atoms to pair."], "caution": "The crystal's structure or ground state is in some doubt; see the notes after the results.", "structure": {"cell": {"a": 9.565, "c": 4.482}, "sites": [["Cs", "2c", "1/3", "2/3", 0.25], ["Mo", "6h", 0.0244, 0.1698, 0.25], ["Se", "6h", 0.3395, 0.2891, 0.25]], "relaxed_in": "r²SCAN+rVV10", "starting_structure": "a calculated one from the Materials Project"}, "values": {"band_gap_eV": 0.0}, "ground_state": {"method": "r²SCAN+rVV10", "program": "dft", "energy_above_hull_meV_per_atom": 0, "band_gap_eV": 0.0, "magnetic_order": "none"}, "notes_on_the_results": {"notes": ["The bands touch, cross or nearly do, so any gap is under 0.05 eV.", "The band edges aren't followed once the gap has closed, so how far the bands overlap or have crossed is unknown.", "The remaining notes are on the crystal's structure and ground state.", "The ground state's bands, in r²SCAN+rVV10, touch or overlap only slightly, and that functional can close a real gap."]}, "run_times": {"this_property": ["HSE06 single point with band energies (14 atoms, 54 k-points, bands at 3 k-points): 2.1 min on 16 vCPUs (AMD EPYC).", "HSE06 single point (14 atoms, 54 k-points): 91 s on 16 vCPUs (AMD EPYC).", "Together these used 58 vCPU-minutes."]}}